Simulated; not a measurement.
{"formula": "Mn2Cu2Al3", "space_group": "Cmmm", "property": "orbital make-up of the electronic states", "method": {"name": "r²SCAN, with Löwdin's projections of the states", "program": "our DFT code", "known_error": "In our tests on 61 crystals, our DFT code and VASP agreed within 0.05 eV on a centre and 1 point on a share nine times in ten, but another choice of orbitals often changes a share by 10 to 60% of itself, and typically moves a centre by 0.1 eV, or by 0.3 for an early metal's d and 0.7 for a metal's p."}, "notes": ["Our DFT code projects the states on free atoms' orbitals, made orthogonal by Löwdin's method, and our own script averages over energy, so counts and shares are approximate.", "A shell's centre is the mean energy of the middle 80% of its filled states, over all its element's atoms, and its marks are the means around their 10% and 90% points. Its count includes its share of the bonds, so a formally empty shell has one too.", "Energies are from the Fermi level, and states are counted down to −12 eV, or −17 for Al 3p. A shell may have gaps between its marks, so its centre is a mean and needn't be a level. Weight in a distant band can pull a mark far out, and the centre too.", "Densities of states are of both spins, and are converged to about 5%, except beside narrow peaks and in dips. Those at the Fermi level are averaged over about 0.1 eV, so beside a steep edge they take in its tail.", "The rest of the states lies in shells that aren't named, such as most elements' outer s, or in no orbital, as between the atoms. Most metals' empty p shells aren't projected on, so their neighbours' counts and shares take in part of that weight.", "The remaining notes are on the crystal's structure and ground state.", "r²SCAN can give a metal moments that are too large, or that the real one lacks, and can choose the wrong order."], "structure": {"cell": {"a": 3.848, "b": 18.226, "c": 2.7}, "sites": [["Mn", "4i", 0, 0.0726, 0], ["Cu", "4i", 0, 0.2109, 0], ["Al", "2c", 0.5, 0, 0.5], ["Al", "4j", 0, 0.3443, 0.5]], "relaxed_in": "r²SCAN", "starting_structure": "a calculated one from the Alexandria database"}, "values": {"filled_shells": {"Mn 3d": {"electrons_per_atom": 5.8, "centre_eV": -2.43, "lower_mark_eV": -4.3, "upper_mark_eV": -0.7}, "Cu 3d": {"electrons_per_atom": 9.7, "centre_eV": -3.76, "lower_mark_eV": -4.9, "upper_mark_eV": -2.5}, "Al 3p": {"electrons_per_atom": 2.6, "centre_eV": -3.84, "lower_mark_eV": -7.7, "upper_mark_eV": -0.8}}, "states_at_the_fermi_level_per_eV_per_atom": 0.34, "mean_states_per_eV_per_atom_in_ranges_from_the_fermi_level": {"−1.5 to 0 eV": 0.51, "−0.3 to 0 eV": 0.34, "0 to 0.3 eV": 0.36, "0 to 1.5 eV": 0.37}, "shares_at_the_fermi_level_percent": {"Mn 3d": 49, "Al 3p": 27, "Cu 3d": 6, "the rest": 17}, "states_at_the_fermi_level_per_eV_per_atom_of_its_element": {"Mn 3d": 0.59, "Cu 3d": 0.074, "Al 3p": 0.22}}, "ground_state": {"method": "r²SCAN", "program": "our DFT code", "energy_above_hull_meV_per_atom": 53, "magnetic_order": "antiferromagnetic"}, "notes_on_the_results": {"notes": ["Within 1.5 eV of the Fermi level the density of states, per eV and atom and averaged over about 0.1 eV, is highest (0.67) at the lower end of that range. Within 1.5 eV of the Fermi level it is lowest (0.30) at +0.75 eV."]}, "run_times": {"this_property": ["Our DFT code, r²SCAN single point with density of states (14 atoms, 260 k-points, 1,728-point k-mesh for the density of states, spin-polarised): 31 s on 16 vCPUs (AMD EPYC)."]}}